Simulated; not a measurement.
{"title": "A matched pair for the selective deposition of Mo: MoCl₅, with SiMe₂(tBu)(NMe₂) as the inhibitor, on TiN(100) and on Al₂O₃", "precursor": "MoCl₅ [molybdenum pentachloride]", "inhibitor": "SiMe₂(tBu)(NMe₂) [(tert-butyl)(dimethylamino)dimethylsilane]", "series": ["Selective deposition: MoCl₅ [molybdenum pentachloride], after each inhibitor, on two surfaces. The first is bare TiN(100), and the second is amorphous Al₂O₃ with 7.2 OH per nm²"], "method": "Plane-wave PAW DFT, on periodic slabs. Learned potentials quenched any glass and proposed the poses and paths, and r²SCAN+rVV10 refined the lowest, so it gives the structures, bond lengths and charges. The other functionals' energies are single points on those structures, with hybrids only where the slab has a gap. A lower pose or path may exist, and only a few sorts of first reaction were searched. On a layer those were up to three sorts at what is left of the surface, and one attack on the inhibitor.", "known_errors": "Such calculations failed our test of whether they predict a measured selectivity. A kinetic rule, which we fixed beforehand, turned their energies into a call of growth on one surface, on the other, or with no selectivity. It was right for 22 of 50 published cases (44%), where always saying “no selectivity” is right for 25. Of the 25 selective cases it got 6 and had 3 backwards, and it called 9 of the other 25 selective. Where all the functionals agreed it was right for 19 of 38. On 24 further cases it got 11, as does that same guess. This tests the slabs, the energies and that rule together, and says nothing of any one energy's accuracy. The simpler comparisons of rates that are given here weren't tested themselves, and neither they nor the methods' agreement should be read as a forecast of whether or where a film grows. Each surface is one small, ideal patch, which is taken to stay as it is. A rate is that of the most reactive site that was found, however scarce, so a face with few such sites can seem as reactive as one with many. Steps, grain boundaries, dirt, later reactions, the precursor's decomposition in the gas and the growth of nuclei are left out, so a ratio of first steps' rates isn't a film's selectivity. This method's transition states missed our check against measurements: r²SCAN+rVV10 put 18 of 19, mostly of small molecules on silicon and metals, lower against the gas than experiments do, and was off by 0.38 eV on average (76% of their mean size, or 3.7 decades in a rate at 250 °C), and rev-vdW-DF2 by 0.30 eV (59%). A second check judged r²SCAN+rVV10's mean errors by pass marks that we fixed beforehand. Its measurements are mostly of small molecules, and its desorptions mostly of weakly bound ones, near 200 K. The 55 free-energy barriers to desorption from metals were 22% off, mostly too high, which passes, but is no better than guessing one value for all (rev-vdW-DF2 was 30% off, mostly too low, and misses). Without Au and Ag r²SCAN+rVV10's error is 32%, which would miss. The 31 on bare oxides and graphite were 18% off, which passes (rev-vdW-DF2 was 29% off, and misses). The 20 prefactors of desorption were 1.5 decades off, mostly too high, which only just passes, but is no better than guessing one value for all. The 16 free-energy barriers to a first reaction on metals were 26% off, mostly too low, which misses (rev-vdW-DF2 was 26% off, mostly too low, and misses). The 14 free-energy barriers to a layer's decomposition on metals were 51% off, mostly too high, which misses, and is no better than guessing one value for all (rev-vdW-DF2 was 50% off, and misses). The worst was four times too high, in a perfect layer that left its fragments no free site, and 3 more layers gave no value. The 10 chances that a precursor reacts at a collision were 4.2 decades off, too high in 8, which misses, and is no better than guessing one value for all (rev-vdW-DF2 was 4.0 decades off, too high in 8, and misses). About half of those references are our estimates from the dose that saturates a face, whereas the calculation is for its best site. The 12 chances that H₂ or CH₄ reacts at a collision with a metal were 1.6 decades off, too high in 12, which passes (rev-vdW-DF2 was 1.0 decades off, too high in 10, and passes). The 43 full layers' densities were 27% off, which misses. On metals the outcome was right for 42 of 43 molecules that react on heating, and 18 of 27 that leave whole, which misses. Another 5 of its slowest cases hadn't ended. No rate was checked for a precursor of Mo, Ru or Hf, on a native oxide, or for any precursor on a layer. The Al₂O₃ slab isn't in its lowest form. The values here count from the slab as it was prepared, unless they say otherwise.", "definitions": "Energies are electronic ones, in eV, with no zero-point term. A binding energy, a top and a reaction energy count from the surface and the molecule apart, and are negative where they lie lower. A reaction's top is its highest saddle, or what stands in for one, and its products may lie higher still. Its barrier is that top above the whole molecule's bound state, as it's given. No barrier was searched between that state and the gas or a path's start, so the desorption barrier is taken as the binding's size. A reaction's values are those of the site where its path was followed, and its product may lie lower at another. A table of the fastest reaction's rates takes each method's own fastest at each temperature. But on a layer each reaction's way in from the gas was followed too, and gives the top where it's the harder step. A star marks what is bound to the surface, and ·H a molecule or ligand that has taken up a hydrogen.", "rates": {"about": "Rates are by transition-state theory, from each named method's energies on r²SCAN+rVV10's structures, with a value for each temperature. The spread is the range of the methods' logarithms. rev-vdW-DF2 and optB88-vdW are close kin, so their agreement shows little. Gases are ideal, with their translation, rigid rotation, symmetry number and spin. Calculated vibrations are r²SCAN+rVV10's harmonic ones, of the whole molecule and of the surface's light atoms that it engages. A small imaginary one counts as real, and any under 50 cm⁻¹ is raised to that. Estimated vibrations come from a rule of ours, which turns a gas's rigid motions into soft vibrations and is fitted to calculated ones, so their prefactors are only typical ones. On 919 calculated states, most of them outside that fit, it misses the free energy's thermal part by 12% on average (about 13-fold in a rate at 280 °C), and by far more with bulky ligands, so it's shifted to match a like calculated state where there is one. Every site is taken to cover 0.2 nm², to match the calculated one, to ignore its neighbours and to trap each molecule that strikes it while it's empty. Desorption follows from that by detailed balance. “At once” marks a constant over kT/h, about 10¹³ s⁻¹, where this theory fails and no spread is given. A reaction's rate is how fast an unreacted site is converted for good, if that were its only reaction. A product can fall back until its by-product leaves, or until a further step uses it up, which is assumed to take a second. Only the time that a site spends unreacted is counted, so a rate can exceed that step's. An H atom that splits off an arriving molecule on a metal is assumed not to return. The rate includes the wait for a molecule, so it can't exceed the collisions, and methods that all reach that limit may still differ on the barrier. Tunnelling, other conformers and a weakly bound molecule's free gliding are left out, so the spread isn't the whole error. These are single steps on an ideal face, and not rates of growth.", "celsius": [250, 400, 550], "pressures_Pa": {"precursor": 10, "inhibitor": 100}}, "surfaces": {"TiN(100)": {"is": "bare TiN(100)", "work_function_eV": {"r²SCAN+rVV10": 2.79}}, "Al₂O₃": {"is": "amorphous Al₂O₃ with 7.2 OH per nm²", "note": "This is one patch of 1.1 nm² of one glass, whose sites differ from each other and from other patches'.", "its_form_here": "These are the values of another form of the surface, 0.15 eV below the prepared one in r²SCAN+rVV10, to which it relaxed once a molecule was taken off.", "slab's_band_edges_from_the_vacuum_eV": {"r²SCAN+rVV10": {"highest_filled": -6.02, "lowest_empty": -1.62}, "HSE06-D3(BJ)": {"highest_filled": -6.81, "lowest_empty": -1.44}}}}, "precursor_on_the_clean_surfaces": {"TiN(100)": {"cell": "1.16 nm², 104 atoms before the gas, 3×3 k-points and 510 eV", "whole_molecule": {"held_by": "4 bonds between its Cl and the face's Ti and 1 bond between its Mo and the face's N", "shortest_distances_Å": {"its Cl to the face's Ti": 2.42, "its Mo to the face's N": 2.23}, "its_most_stretched_bond": "Mo–Cl, by 10%", "bader_charge_of_the_bound_molecule_e": -1.43, "binding_energy_eV": {"r²SCAN+rVV10": -6.57, "rev-vdW-DF2": -5.69, "optB88-vdW": -5.89, "spread": "0.88 eV (13%)"}, "vibrations": "calculated", "desorption": {"log10_prefactor_per_second_at_400_C": 18.9, "log10_rate_constant_per_second": {"r²SCAN+rVV10": [-43.1, -29.3, -20.5], "rev-vdW-DF2": [-34.6, -22.7, -15.1], "optB88-vdW": [-36.6, -24.2, -16.4], "spread": [8.5, 6.6, 5.4]}}}, "fastest_reaction_by_r²SCAN+rVV10_at_400_C": {"equation": "MoCl₅ → MoCl₄* + Cl*", "doubts": ["Some of these results are doubtful; see the notes after them."], "sort": "scission of its Mo–Cl bond", "lengths_at_its_top_Å": {"Mo–Cl, parting": 3.46}, "bader_charge_of_the_gas's_atoms_at_its_end_e": -1.78, "top_eV": {"r²SCAN+rVV10": -5.63, "rev-vdW-DF2": -4.83, "optB88-vdW": -5.07, "spread": "0.80 eV (14%)"}, "reaction_energy_eV": {"r²SCAN+rVV10": -6.79, "rev-vdW-DF2": -5.97, "optB88-vdW": -6.19, "spread": "0.82 eV (12%)"}, "vibrations": "calculated", "log10_prefactor_per_second_at_400_C": 12.8, "notes_on_the_results": {"doubts": ["By r²SCAN+rVV10 at 400 °C its product mostly falls back, so its rate rests on the assumed further step, and would be higher if that is quicker."]}}}}, "inhibitor_on_the_clean_surfaces": {"Al₂O₃": {"cell": "1.11 nm², 111 atoms before the gas, 1×1 k-points and 540 eV", "whole_molecule": {"held_by": "1 hydrogen bond between its N and the face's H", "shortest_distances_Å": {"its N to the face's H": 1.68}, "bader_charge_of_the_bound_molecule_e": 0.07, "binding_energy_eV": {"r²SCAN+rVV10": -1.08, "rev-vdW-DF2": -0.99, "optB88-vdW": -1.25, "HSE06-D3(BJ)": -1.16, "ωB97M-V": -1.1, "spread": "0.26 eV (24%)"}, "vibrations": "calculated", "desorption": {"log10_prefactor_per_second_at_400_C": 18.9, "log10_rate_constant_per_second": {"r²SCAN+rVV10": [9.6, 11.7, 13.0], "rev-vdW-DF2": [10.5, 12.4, "at once"], "optB88-vdW": [8.0, 10.4, 11.9], "HSE06-D3(BJ)": [8.8, 11.1, 12.5], "ωB97M-V": [9.5, 11.6, 12.9], "spread": [2.5, 2.0, null]}}}, "fastest_reaction_by_r²SCAN+rVV10_at_400_C": {"equation": "O–H* + SiMe₂(tBu)(NMe₂) → O–SiMe₂(tBu)* + HNMe₂", "doubts": ["Some of these results are doubtful; see the notes after them."], "sort": "exchange of its NMe₂ with the face's O–H", "lengths_at_its_top_Å": {"O–H, parting": 1.97, "H–N, forming": 1.02, "Si–O, forming": 1.96}, "barrier_eV": {"r²SCAN+rVV10": 1.21, "rev-vdW-DF2": 1.21, "optB88-vdW": 1.2, "HSE06-D3(BJ)": 1.31, "ωB97M-V": 1.17, "spread": "0.14 eV (12%)"}, "desorption_barrier_of_the_by_product_eV": {"r²SCAN+rVV10": 0.42, "rev-vdW-DF2": 0.38, "optB88-vdW": 0.49, "HSE06-D3(BJ)": 0.43, "ωB97M-V": 0.41, "spread": "0.11 eV (26%)"}, "vibrations": "calculated", "log10_prefactor_per_second_at_400_C": 11.0, "notes_on_the_results": {"doubts": ["Its saddle is very loose, or another motion's."]}}, "log10_rate_of_the_fastest_reaction_per_site_per_second": {"r²SCAN+rVV10": [-5.8, -5.2, -4.8], "rev-vdW-DF2": [-6.7, -5.9, -5.3], "optB88-vdW": [-4.2, -3.9, -3.7], "HSE06-D3(BJ)": [-6.1, -5.4, -4.9], "ωB97M-V": [-5.3, -4.8, -4.4], "spread": [2.5, 2.0, 1.6]}, "other_reactions": [{"equation": "SiMe₂(tBu)(NMe₂) → SiMe₂(tBu)* + NMe₂*", "r²SCAN+rVV10": {"reaction_energy_eV": -1.02}, "notes_on_the_results": {"doubts": ["A path with a saddle 0.24 eV lower was passed over, for its poorer product or its other stages."]}}]}}, "inhibitor_layers": {"TiN(100)": {"no_layer": "No layer was built, since by r²SCAN+rVV10 the whole molecule leaves within a second even at 100 °C, and no reaction that was found would leave a lasting product within an hour at 1 kPa and up to 400 °C."}, "Al₂O₃": {"form": "a layer of SiC₆H₁₅ from SiMe₂(tBu)(NMe₂), held by Si–O bonds, in place of some of the face's H (SiMe₂(tBu)(NMe₂) + H* → SiC₆H₁₅* + C₂H₇N)", "molecules_in_the_cell": 2, "molecules_per_nm2": 1.8, "height_Å": 4.1, "bonds_to_the_face": {"Si–O": {"for_each_molecule": 1.0, "mean_Å": 1.64}}, "share_of_the_face_hidden_from_above": 0.76, "widest_opening_from_above_Å": 3.3, "widest_opening_with_one_missing_Å": 7.0, "face's_protons_left_in_the_cell": {"O–H": 6}, "energy_of_adding_the_first_eV": {"r²SCAN+rVV10": -1.3, "rev-vdW-DF2": -1.17, "optB88-vdW": -1.38, "HSE06-D3(BJ)": -1.39, "ωB97M-V": -1.33, "spread": "0.22 eV (17%)"}, "notes_on_the_results": {"doubts": ["By r²SCAN+rVV10 this form wouldn't be taken up in 100 s at 100 Pa and then stay for a second, between 100 and 300 °C, so the layer may not form."]}}}, "precursor_on_a_full_layer": {"Al₂O₃": "It wasn't calculated, since this layer isn't shown to stay at any of these temperatures, by any of the methods."}, "precursor_on_a_layer_with_one_molecule_missing": {"Al₂O₃": "It wasn't calculated, since this layer isn't shown to stay at any of these temperatures, by any of the methods."}, "comparison": {"about": "These are calculated steps on ideal slabs, and no forecast of whether or where a film grows, even where the methods agree. A rule that we built on such steps called 22 of 50 published cases of selective deposition rightly (44%), where always saying “no selectivity” gets 25. What follows comes from the same states as the rates above. The precursor's uptake is how often an empty site gains it for at least a second. Where the bound molecule stays that long, every collision is assumed to count, less any that a calculated saddle before that state turns back. Otherwise it's the collisions times the chance of its likeliest reaction that leaves its central atom there. It has a range where a product can fall back or carry that atom off, or where the whole molecule, if it ignored its neighbours, would fill most sites but leaves within a second, as the further step that uses that state up takes a second or no time. Where r²SCAN+rVV10 has a by-product leave within that second, its calculated exit is the further step, and gives no range. By our own criterion the inhibitor stays where a lone molecule takes the layer's form within 100 s at 100 Pa, and then can't return to the gas within a second. A form that loses an H to a metal, or an acidic one to a bare metallic nitride's N or a metal's adsorbed O (whose hop to the metal is assumed), stays instead unless it's over 0.2 eV uphill in free energy, with that H adsorbed or gone as H₂ at 0.1 Pa, and always where we lack the H's energy. The layer is then taken to be complete, unless heat removes one of its molecules, or takes one over the top of a scission on a metal (other than a β hydrogen's), within a second, which may only thin it, and the precursor then has no rate. Nor has it where a form that wouldn't last crosses such a top, or loses one of two fragments other than H, sooner than it returns to the gas. Otherwise, where no form stays the surface is taken to be clean, though a few molecules may still break there, and where only another form does, whose layer wasn't calculated, the precursor has no rate. A layer is full by our own cut-off on what a further molecule gains, and a missing molecule's site is as it was before the inhibitor came. Further bonds, cross-links and reactions of a molecule's leftover ligands are left out, and only a few sorts of loss were searched. A form that has given off a by-product is assumed not to return, though on a hydroxylated oxide it might, by taking a neighbouring OH's proton.", "the_inhibitor's_fate": {"TiN(100)": {"r²SCAN+rVV10": ["reacts too slowly to stay", "doesn't stay", "doesn't stay"], "rev-vdW-DF2": ["doesn't stay", "doesn't stay", "doesn't stay"], "optB88-vdW": ["reacts too slowly to stay", "doesn't stay", "doesn't stay"]}, "Al₂O₃": {"r²SCAN+rVV10": ["reacts too slowly to stay", "reacts too slowly to stay", "reacts too slowly to stay"], "rev-vdW-DF2": ["reacts too slowly to stay", "reacts too slowly to stay", "reacts too slowly to stay"], "optB88-vdW": ["reacts too slowly to stay", "reacts too slowly to stay", "reacts too slowly to stay"], "HSE06-D3(BJ)": ["reacts too slowly to stay", "reacts too slowly to stay", "reacts too slowly to stay"], "ωB97M-V": ["reacts too slowly to stay", "reacts too slowly to stay", "reacts too slowly to stay"]}}, "log10_of_the_precursor's_uptake_on_TiN(100)_over_that_on_Al₂O₃": {"without the inhibitor": {"r²SCAN+rVV10": [0.0, 0.0, 0.0], "rev-vdW-DF2": [0.0, 0.0, 0.0], "optB88-vdW": [0.0, 0.0, 0.0], "spread": [0.0, 0.0, 0.0]}}, "at_400_C": {"the inhibitor": "By r²SCAN+rVV10, on TiN(100) the inhibitor doesn't stay, and on Al₂O₃ it reacts too slowly to stay.", "without the inhibitor": "By r²SCAN+rVV10, on TiN(100) the precursor binds by 6.6 eV and stays, and is assumed to be taken up at every collision, which is an upper limit, as any barrier on its way in is left out. On Al₂O₃ the precursor is taken up by reacting (O–H* + MoCl₅ → O–MoCl₄* + HCl), at about 10^4 s⁻¹. On Al₂O₃ part of that reaction's way has no calculated top, so the rate may be too high. Its calculated uptake is within tenfold on the two by all 3 methods. It's over 1 s⁻¹ on both by all 3 methods."}}, "run_times": {"about": "Measured hours of all the calculations that this pair draws on, most of which other records share. A card is a GPU.", "programs": ["dft", "dft", "PET-MAD-S 1.6.0", "simple-dftd3 1.7"], "r²SCAN+rVV10": {"core_hours": 1281.13}, "rev-vdW-DF2": {"core_hours": 66.79}, "optB88-vdW": {"core_hours": 58.05}, "HSE06-D3(BJ)": {"core_hours": 18.49, "card_hours": 0.09}, "ωB97M-V": {"core_hours": 56.06, "card_hours": 0.03}, "searches, and other runs": {"core_hours": 277.78, "card_hours": 0.19}}}